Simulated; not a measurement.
{"formula": "GeNb2O6", "space_group": "Cc", "property": "point defect", "of": {"defect": "Ti on Nb's site", "site": ["Nb", "4a", 0.1627, 0.2457, 0.3805]}, "method": {"name": "r²SCAN supercell at one k-point, searched from several starting structures in PBEsol, relaxed in VASP, given its energies by single points in our DFT code, corrected for its size, and set against HSE06's band edges", "program": "VASP 6.6.1 for the supercells' structures, with our DFT code for their energies, our DFT code for the band edges and the permittivity, and pydefect 0.10.1 for the correction", "known_error": "Twenty-four acceptors' levels were 0.26 eV from measured ones on average, and mostly too deep, and localised holes were up to 0.8 eV too deep; formation energies were 0.5 eV off for Schottky and Frenkel pairs, nearly all in halides, and a like calculation of neutral oxygen vacancies was 0.8 eV off. All those tests but the oxygen vacancies' had VASP's energies for the supercells, and not our DFT code's. The cells weren't relaxed again in our DFT code, which would usually change the energies only slightly."}, "notes": ["Where Ti has a partly filled d or f shell, its levels are less sure, since r²SCAN misplaces such a shell.", "The remaining notes are on the crystal's structure and ground state.", "The gap in r²SCAN is typically 20 to 30% too narrow, by our tests."], "caution": "Some of these results are doubtful; see the notes after them.", "structure": {"cell": {"a": 16.862, "b": 4.876, "c": 5.574, "beta": 89.99}, "sites": [["Ge", "4a", 0, 0.1895, 0], ["Nb", "4a", 0.1627, 0.2457, 0.3805], ["Nb", "4a", 0.3255, 0.2567, 0.0232], ["O", "4a", 0.0599, 0.077, 0.2946], ["O", "4a", 0.1321, 0.4588, 0.6309], ["O", "4a", 0.2083, 0.0612, 0.0457], ["O", "4a", 0.2713, 0.4371, 0.3423], ["O", "4a", 0.3483, 0.0415, 0.7598], ["O", "4a", 0.4213, 0.4253, 0.0756]], "relaxed_in": "r²SCAN", "starting_structure": "a guess, made by putting other elements into another crystal's structure, and relaxing or resizing it with learned potentials"}, "values": {"host_band_gap_eV": 2.69, "stable_charges": null, "transition_levels": [{"charges": "+1/0", "above_valence_band_eV": null, "below_conduction_band_eV": null}, {"charges": "0/-1", "above_valence_band_eV": null, "below_conduction_band_eV": null}], "formation_energy_with_fermi_level_at_valence_band_top_eV": {"+1": null, "0": 1.3, "-1": 2.07}, "formation_energy_with_fermi_level_in_mid_gap_eV": 0.73, "growth_for_these_energies": {"favours_the_defect": "most", "chemical_potentials_from_elements_at_0_K_eV": {"Ti": -4.53, "Nb": -3.29}, "in_equilibrium_with": ["the phases into which the crystal would decompose, in its place", "elemental Ge", "solid GeO₂ from the Materials Project", "solid Nb₂O₅ from the Materials Project", "solid TiO₂ from the Materials Project"]}, "unpaired_electrons": {"+1": null, "0": 1, "-1": 0}}, "ground_state": {"method": "r²SCAN", "program": "our DFT code", "energy_above_hull_meV_per_atom": 17, "magnetic_order": "none"}, "notes_on_the_results": {"notes": ["Charges from +1 to −1 were calculated, in a supercell of 72 atoms whose images lie 10.4 Å apart. There, at one mean-value k-point, away from Γ, VASP relaxed ten defect structures with PBEsol, and then, with r²SCAN, the best at each charge that the defect held. A relaxation stops, often at its first step in the second functional, once it is predicted to gain under 4 meV more in the first or 8 meV in the second, and that gain is counted. One that runs out of steps may have up to 50 meV left. The size correction (after Kumagai and Oba) uses a static permittivity of 20 to 47 by axis. Of two sites it is on the one that is lowest at a charge of −1, by 0.05 eV in PBEsol. Its other charges were started only there, and on another site its levels may differ.", "Aligned by the mean electrostatic potential, HSE06's valence-band top lies 0.31 eV below r²SCAN's, and its conduction-band bottom 0.35 eV above r²SCAN's, whose gap is 2.03 eV with the supercell's settings. Unless it is said below, a deep level stays put while those edges move, so its depth changes by that edge's shift.", "The formation energies and levels are from single points in our DFT code with r²SCAN, at the same k-point, on the structures that VASP relaxed: the perfect cell's and the defect's at charges of +1, 0 and −1, and also as the trapped hole distorts it. The elements' energies are our DFT code's too, as the chemical potentials are. The structures, the spins, the orbitals that decide which states count and the relaxation that follows a capture are VASP's. So are r²SCAN's own gap and band edges above, and the energy by which the perfect crystal traps a carrier, which therefore compares only roughly with the energies here.", "The level (+1/0) isn't settled, since if the localised hole comes out too deep, it comes out too near the valence band. At the level (0/−1) the hole is localised on a single Ge (one with 3 O neighbours). Its energy is taken from the orbital that it empties, in the distorted cell with that orbital filled, since r²SCAN would spread it out, and moves with the valence-band top from r²SCAN to HSE06. In our tests holes that spread this far over their neighbours came out 0.2 to 0.3 eV too deep in a cell of the usual size.", "At a charge of −1, it has 6 O at 1.80 to 2.19 Å, where Nb had 6 O at 1.81 to 2.21 Å. At a charge of +1, it has 6 O at 1.79 to 2.21 Å, where Nb had 6 O at 1.81 to 2.21 Å, and one Ge atom has moved 0.7 Å off its site. At a charge of 0 the defect has the localised hole. 41% of its orbital is on one Ge, with 24% in all on three O and 7% on one Nb nearby. The Ge's 3 bonds to O, of 1.91 to 2.01 Å, shorten by between 0.10 and 0.13 Å. The Ge moves 0.24 Å relative to those neighbours.", "These energies put the crystal 17 meV per atom above its competing phases of other formulas, which is within the functional's error, so it is taken as level with them, which narrows the chemical potentials' range or fixes them.", "The following capture's numbers are only for information, and aren't settled, since the carrier is loosely trapped, and in GaN such a one's emission came out 0.8 eV too low. At a charge of 0 the defect can capture an electron from the conduction-band bottom, which frees 1.92 eV. The atoms then move, by 2.5 amu^½ Å in mass-weighted distance, and give 0.81 eV to phonons, so the emission peaks at 1.12 eV. Of that relaxation, 0.25 eV is the correction for the cell's size, mostly for the ions' polarisation beyond it. The motion and its forces are only those within the cell. By the forces that set off that motion, the phonons' mean energy is 64 meV, and so the Huang–Rhys factor is 13. That makes the band 0.53 eV wide at half its height in the cold, and 0.58 eV at 300 K. The two states' parabolas cross 0.39 eV up, which is the classical barrier to capture without light. Any error in HSE06's gap passes into these energies.", "By this method a hole also traps itself in the perfect crystal, by 0.56 eV, so no more than the rest of its depth binds it to the defect.", "O₂ is taken as no richer than at 1000 K and 1 bar, and all else is at 0 K. With the Fermi level less than 0.62 eV below the conduction-band bottom its energy is below zero, so it would form until it had pushed the Fermi level back.", "The charge 0 is stable by only 0.20 eV, which is within this method's error, so it may not be stable at all. This Ti has no valence electron left to give once the defect's charge is −1, so at +1 the further holes are on the host's atoms. Only the nearest neighbours are listed, so longer bonds may be left out. In such a compound of Nb, HSE06's gap may be too wide as well as too narrow, and the levels' depths err with it. The edges' error also passes into the formation energies of charged states, and of those with a shallow or localised carrier.", "With two or more holes, this defect may have a lower structure than the search found, since two O atoms can then bond, and not every pair was tried. So the values that this is likeliest to change aren't given, and the others are for the structures that were found."]}, "run_times": {"this_property": ["Our DFT code, r²SCAN single point (18 atoms, 36 k-points): 14 s on 4 vCPUs (Intel Xeon).", "Our DFT code, HSE06 single point with band energies (18 atoms, 36 k-points, bands at 2 k-points): 46 s on 16 vCPUs (AMD EPYC).", "Our DFT code, r²SCAN single point with band energies (18 atoms, 100 k-points, bands at 4 k-points): 39 s on 4 vCPUs (Intel Xeon).", "Our DFT code, r²SCAN DFPT Γ-point phonons, permittivity and Born charges with their ground state (18 atoms, 72 k-points, further k-points of its own for the field's response): 89 s on 16 vCPUs (AMD EPYC).", "pydefect, finite-size charge corrections, 20 runs: 1 to 4 s each on 4 vCPUs (AMD EPYC), summing to 49 s.", "Our DFT code, r²SCAN single point, 5 runs (72 atoms, 1 k-point): from 32 s (charged cell) to 65 s (spin-polarised) on 4 vCPUs (Intel Xeon), summing to 3.4 min.", "Our DFT code, r²SCAN single point with band energies (18 atoms, 100 k-points, bands at 14 k-points): 27 s on 4 vCPUs (Intel Xeon).", "Its runs, timed or not, include those on the perfect crystal, and any on an element, but not those behind its hull of competing phases."]}}